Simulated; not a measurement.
{"formula": "Na2LuMoO4(PO4)", "space_group": "Ibca", "property": "refractive index and optical absorption", "method": {"name": "r²SCAN by independent particles, moved to HSE06's gap, without excitons, local fields, phonons or spin–orbit coupling", "program": "dft", "known_error": "In our tests on 54 crystals with direct gaps over 1.2 eV, it missed the refractive index measured below the gap by 3% on average, while Abbe numbers were about a quarter too high, and absorption near the edge was often only half the measured."}, "notes": ["r²SCAN puts lutetium's filled 4f level too high, so it may form the valence top here or mix into it, where a real crystal's doesn't.", "The onsets share the error of HSE06's gap. In our tests on 35 oxides of early transition metals to which it gave over 4 eV, HSE06's gap was always wider than the measured one, mostly an edge of absorption, by 1.0 eV on average.", "Coordinates of k are in the reciprocal axes of the conventional cell.", "The remaining notes are on the crystal's structure and ground state.", "In a wide-gap oxide of Ti, V, Nb, Ta, Mo or W, the gap in r²SCAN is typically 0 to 15% below the measured edge of absorption, by our tests."], "caution": "Some of these results are doubtful; see the notes after them.", "structure": {"cell": {"a": 6.772, "b": 11.962, "c": 17.936}, "sites": [["Na", "16f", 0.0077, 0.0588, 0.1536], ["Lu", "8d", 0.25, 0.3207, 0], ["Mo", "8e", 0, 0.25, 0.3239], ["P", "8d", 0.25, 0.0676, 0], ["O", "16f", 0.0387, 0.1296, 0.7701], ["O", "16f", 0.0728, 0.1482, 0.0069], ["O", "16f", 0.214, 0.2278, 0.3802], ["O", "16f", 0.2402, 0.009, 0.5684]], "relaxed_in": "r²SCAN", "starting_structure": "a calculated one from the Materials Project"}, "values": {"refractive_index_at_long_wavelengths": 1.75, "electronic_permittivity": 3.06, "refractive_index_at_589_nm": 1.78, "refractive_index_at_589_nm_by_polarisation": {"along a": 1.76, "along b": 1.8, "along c": 1.77}, "birefringence_at_long_wavelengths": 0.043, "birefringence_at_589_nm": 0.044, "abbe_number": 40, "onset_of_direct_absorption_at_1_per_μm_eV": 5.76, "onset_above_band_gap_eV": 0.05, "onset_of_direct_absorption_at_10_per_μm_eV": 6.04, "direct_absorption_at_589_nm_per_μm": 0, "efficiency_of_an_ideal_solar_cell_0.5_μm_thick_by_direct_absorption_percent": 0.0}, "ground_state": {"method": "r²SCAN", "program": "dft", "energy_above_hull_meV_per_atom": 19, "magnetic_order": "none"}, "notes_on_the_results": {"notes": ["Every transition is moved up by 1.18 eV, which makes the least direct gap 5.73 eV, as in HSE06. That is also its band gap, to within 0.02 eV.", "The transition across r²SCAN's least direct gap, at the zone-boundary point k = (0, 0, 1), is forbidden or nearly so: its Kane energy 2|p|²/m is under 0.01 eV. The first transition at that point whose mean Kane energy is 1 eV or more lies 0.57 eV higher.", "Some polarisation reaches 1 per μm at 5.75 eV, and at 5.84 eV all of them do, a spread of 0.09 eV. By axis, it is first reached at 5.75 eV along a, 5.84 eV along b and 5.76 eV along c.", "Up to 13 eV, the mean ε₂, smoothed by 0.1 eV, has peaks of 4.5 at 6.5 eV, 2.9 at 8.5 eV, 3.9 at 9.6 eV and 3.6 at 10.9 eV.", "Spin–orbit coupling, which is left out, narrows the band gap by 0.07 eV, and may move the onsets by as much."]}, "run_times": {"this_property": ["HSE06 single point with band energies (52 atoms, 16 k-points, bands at 5 k-points): 44 s on 32 vCPUs (AMD EPYC).", "r²SCAN single point with independent-particle optics (52 atoms, 24 k-points, 12-point k-mesh for the optics, 415 bands, k·p interpolation between the k-points): 98 s on 16 vCPUs (Intel Xeon).", "r²SCAN single point with independent-particle optics (52 atoms, 24 k-points, 1 k-point for the optics, 138 empty bands): 49 s on 16 vCPUs (Intel Xeon).", "Together these used 63 vCPU-minutes."]}}